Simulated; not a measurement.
{"molecule": "Mo(CO)5(PF3)", "what": "How pentacarbonyl(trifluorophosphine)molybdenum ionises, takes up an electron and breaks into ions, in the gas", "formula": "C5F3MoO5P", "ligands": {"CO": "carbonyl", "PF3": "trifluorophosphine"}, "about": "Each species is calculated as one molecule in vacuum, in its lowest form found. Molecules are chosen to fill series, and some have never been made.", "series": ["The ions of Mo(CO)5L (L neutral), in the gas", "The ions of Mo(CO)ₙ(PF3), in the gas", "Ions by the loss of CO from Mo(CO)5L (L neutral), in the gas", "Ions by the loss of CO from Mo(CO)ₙ(PF3), in the gas", "Ions by the loss of L from Mo(CO)5L (L neutral), in the gas", "Ions by the loss of PF3 from Mo(CO)ₙ(PF3), in the gas"], "method": {"program": "PySCF 2.15.1, with density fitting. Our own code converges most of its orbitals, by direct minimisation, moves the atoms, and does some of its sums in a faster order.", "structures": "Relaxed in ωB97X-D3(BJ) and def2-TZVP (def2-SVP on C and H past 12 atoms), with core potentials beyond Kr, and with diffuse s and p functions for an anion. Differences of its forces gave the harmonic vibrations. Hirshfeld's charges and spins rest on spherical, spin-restricted Hartree–Fock atoms in their ground configurations, with fractional fillings.", "search": "A neutral's shapes, conformers and spins were searched with the learned potential OrbMol-v2, and then with DFT. Each ion was relaxed in its likely spins, first in def2-SVP, from the neutral's structure, from forms that the potential proposed and, with up to 8 atoms, from stretched and bent ones. It's the lowest form that any start reached, even if its bonds changed. Other isomers weren't searched for, and may lie lower. A second search for Mo(CO)5(PF3)⁻ started with a neutral ligand pulled off.", "energies": "Differences of single points on those structures, with all electrons and scalar relativity (X2C), in x2c-TZVPPall with diffuse s, p and d functions (on H, x2c-TZVPall with a diffuse s). Each electronic state is the lowest found in ωB97X-D3(BJ), and the other methods start from it. Open shells are unrestricted, and so is a singlet where that was found to lower it. The main method is ωB97M-V, whose VV10 term is added after convergence, and B2GP-PLYP is a double hybrid. Each species has the spin that is lowest in ωB97M-V, unless all three other functionals put another lower. PBE0, and r²SCAN more so, tend to spread a hole or an extra electron too widely, which makes such ions too stable. An anion counts only if it holds its electron, in ωB97M-V and at its own structure, since the energy of one that doesn't depends on the basis.", "shared_terms": "Every method's value includes the same spin–orbit shift, from two-component X2C with Boettger's screening, in a split-valence basis, with 30% exact and 70% non-collinear Slater exchange, whose spin part is scaled where a transition metal's spin would otherwise change. In tests that scaling itself lowered a state by up to 0.14 eV (2% of an ionisation energy), and which states had it isn't recorded. The shift can also miss much of a degenerate level's lowering, which matters most in small radicals of heavy metals. Adiabatic values and thresholds are for 0 K, with the same unscaled zero-point energies. Vertical ones have none. An affinity is positive where the anion lies below the neutral.", "neutrals_whose_search_was_refined_in_PBE0-D3(BJ)_in_dft": ["Mo(CO)5(PF3)", "Mo(CO)4(PF3)", "CO", "Mo(CO)5", "PF3"]}, "checks_against_measurements": ["On 24 measured vertical ionisation energies of transition metals' compounds (d⁰ and d¹⁰ halides and oxides, metallocenes and two carbonyls), ωB97M-V is off by a mean of 0.22 eV (2.3%), which passes the limit of 5% that was set beforehand, as do its trends. It had no case like this one, so this counts as unchecked.", "On 23 measured adiabatic ionisation energies of transition metals' compounds (small oxides, carbonyls, Cp compounds and three monofluorides), ωB97M-V is off by a mean of 0.22 eV (2.9%), which passes the limit of 5% that was set beforehand, as do its trends. It had no case like this one, so this counts as unchecked.", "On 36 measured adiabatic electron affinities of transition metals' compounds (mostly oxides and carbonyls, with only two halides), ωB97M-V is off by a mean of 0.20 eV (9.8%), which passes the limit of 12% that was set beforehand, as do its trends. It had no case like this one, so this counts as unchecked.", "On 14 measured vertical detachment energies (two thirds of them of metal halides' closed-shell anions), ωB97M-V is off by a mean of 0.13 eV (2.7%), but that is too few to judge. It gave no value for 1 more. Its mean signed error is -2.0%, and its largest is 0.22 eV. Its differences between related molecules are 17% off, and 5 of the 5 that are clearly not zero have the right sign. The other methods' mean errors are PBE0-D3(BJ) 11.1% on 14, r²SCAN-D4 15.0% on 14, B2GP-PLYP-D3(BJ) 5.4% on 14, CCSD(T) 1.2% on 14.", "On 16 measured thresholds of dissociative ionisation (of halomethanes, three hydrides and three carbonyls), ωB97M-V is off by a mean of 0.25 eV (2.1%), which passes the limit of 3% that was set beforehand, as do its trends. It had no case like this one, so this counts as unchecked.", "Vertical affinities and the other thresholds have no check of their own."], "check_of_the_search": "120 of these molecules, of up to 25 atoms, were drawn at random and calculated again from other starts, with twice the search. Of 63 main-group ones, 59 kept their ionisation energies and adiabatic affinity within 0.05 eV (about 0.5% of an ionisation energy), and in 1 a value changed by over 0.2 eV or only one search found the ion. Of 57 with a transition metal, 54 kept their ionisation energies and adiabatic affinity within 0.05 eV (about 0.5% of an ionisation energy), and in none a value changed by over 0.2 eV or only one search found the ion.", "check_in_a_second_code": "Psi4 1.11 repeated ωB97M-V's single points for 56 small molecules drawn at random, from its own first guess and with no search for the electronic state. Of 99 adiabatic ionisation energies and affinities, 88 agree within 0.02 eV (about 0.2% of an ionisation energy, or 1% of an affinity), and 9 differ by over 0.1 eV. In 8 of those Psi4's total energies are the higher, as they would be if it stopped in a higher state. The median difference is 0.3 meV. ", "doubts": ["Some of these results are doubtful; see the notes after them."], "ionisation": {"vertical_ionisation_energy": {"eV": {"ωB97M-V": 8.47, "PBE0-D3(BJ)": 8.79, "r²SCAN-D4": 8.88, "B2GP-PLYP-D3(BJ)": 8.86}, "agreement": "They agree on its sign, and span 0.41 eV (5% of ωB97M-V's).", "of_which_eV": {"spin–orbit": -0.01}}, "adiabatic_ionisation_energy": {"eV": {"ωB97M-V": 8.05, "PBE0-D3(BJ)": 8.44, "r²SCAN-D4": 8.58, "B2GP-PLYP-D3(BJ)": 8.56}, "agreement": "They agree on its sign, and span 0.53 eV (7% of ωB97M-V's).", "of_which_eV": {"zero-point": -0.03, "spin–orbit": 0.0}}, "the_ion's_relaxation_from_the_neutral's_structure_in_ωB97M-V_eV": -0.4, "the_orbital_that_is_emptied_in_ωB97M-V": {"percent_on": {"Mo 4d": 66, "O 2p": 20, "C 2p": 12}, "rms_radius_Å": 1.9, "without_that_electron_it_is_a": "doublet"}}, "attachment": {"vertical_electron_affinity": {"eV": {"ωB97M-V": 0.02, "PBE0-D3(BJ)": 0.39, "r²SCAN-D4": 0.52, "B2GP-PLYP-D3(BJ)": 0.02}, "agreement": "They leave its sign open, as one is within 0.05 eV of zero, and span 0.50 eV.", "of_which_eV": {"spin–orbit": 0.0}}, "adiabatic_electron_affinity": {"eV": {"ωB97M-V": 0.49, "PBE0-D3(BJ)": 0.78, "r²SCAN-D4": 1.01, "B2GP-PLYP-D3(BJ)": 0.6}, "agreement": "They agree on its sign, and span 0.52 eV (106% of ωB97M-V's).", "of_which_eV": {"zero-point": 0.08, "spin–orbit": 0.0}}, "anion's_vertical_detachment_energy": {"eV": {"ωB97M-V": 1.67, "PBE0-D3(BJ)": 1.97, "r²SCAN-D4": 2.02, "B2GP-PLYP-D3(BJ)": 1.77}, "agreement": "They agree on its sign, and span 0.35 eV (21% of ωB97M-V's).", "of_which_eV": {"spin–orbit": 0.0}}, "the_ion's_relaxation_from_the_neutral's_structure_in_ωB97M-V_eV": -0.4, "the_extra_electron's_orbital_in_the_relaxed_anion_in_ωB97M-V": {"percent_on": {"C 2p": 27, "P 3p": 23, "O 2p": 14, "Mo 4d": 12, "F 2p": 7, "P 3s": 5, "beyond the free atoms' filled and partly filled shells": 9}, "rms_radius_Å": 2.4, "without_that_electron_it_is_a": "singlet"}}, "breaking": {"a_threshold_is": "The least energy that an electron has to bring, for two parts at rest in their lowest forms. An ion can appear later than that, since no barrier or rate of breaking is calculated, and attachment happens only at the molecule's resonances, which aren't calculated either. A negative threshold means that the step gives out energy. To break a bond into neutrals or an ion pair, an electron usually has to excite the molecule first, which can take several eV more than the energy given. Only the breaks that are listed were calculated, and another, such as one within a ligand or the loss of H2 or HX, may need less.", "breaks": [{"parts": [{"species": "Mo(CO)4(PF3)", "name": "tetracarbonyl(trifluorophosphine)molybdenum", "spins": {"Mo(CO)4(PF3)": "singlet", "Mo(CO)4(PF3)⁺": "doublet", "Mo(CO)4(PF3)⁻": "doublet"}, "in_ωB97M-V_eV": {"adiabatic ionisation energy": 7.94, "adiabatic electron affinity": 2.01}}, {"species": "CO", "name": "carbon monoxide", "spins": {"CO": "singlet", "CO⁺": "doublet"}, "in_ωB97M-V_eV": {"adiabatic ionisation energy": 14.21}, "notes": ["No form of CO⁻ was found that holds its electron and lies less than 1 eV above CO, in ωB97X-D3(BJ) and without zero-point energy."]}], "thresholds": [{"bond dissociation energy at 0 K": "Mo(CO)5(PF3) → Mo(CO)4(PF3) + CO", "eV": {"ωB97M-V": 1.61, "PBE0-D3(BJ)": 1.79, "r²SCAN-D4": 1.79, "B2GP-PLYP-D3(BJ)": 1.8}, "agreement": "They agree on its sign, and span 0.19 eV (12% of ωB97M-V's).", "of_which_eV": {"zero-point": -0.09, "spin–orbit": 0.0}}, {"dissociative ionisation": "e⁻ + Mo(CO)5(PF3) → Mo(CO)4(PF3)⁺ + CO + 2 e⁻", "eV": {"ωB97M-V": 9.56, "PBE0-D3(BJ)": 10.11, "r²SCAN-D4": 10.25, "B2GP-PLYP-D3(BJ)": 10.26}, "agreement": "They agree on its sign, and span 0.70 eV (7% of ωB97M-V's).", "of_which_eV": {"zero-point": -0.11, "spin–orbit": -0.01}, "dissociation_energy_of_Mo(CO)5(PF3)⁺_into_these_in_ωB97M-V_eV": 1.51}, {"dissociative ionisation": "e⁻ + Mo(CO)5(PF3) → Mo(CO)4(PF3) + CO⁺ + 2 e⁻", "eV": {"ωB97M-V": 15.83, "PBE0-D3(BJ)": 15.76, "r²SCAN-D4": 15.62, "B2GP-PLYP-D3(BJ)": 15.83}, "agreement": "They agree on its sign, and span 0.21 eV (1% of ωB97M-V's).", "of_which_eV": {"zero-point": -0.09, "spin–orbit": 0.0}, "dissociation_energy_of_Mo(CO)5(PF3)⁺_into_these_in_ωB97M-V_eV": 7.78}, {"dissociative attachment": "e⁻ + Mo(CO)5(PF3) → Mo(CO)4(PF3)⁻ + CO", "eV": {"ωB97M-V": -0.4, "PBE0-D3(BJ)": -0.38, "r²SCAN-D4": -0.49, "B2GP-PLYP-D3(BJ)": -0.36}, "agreement": "They agree on its sign, and span 0.13 eV (32% of ωB97M-V's).", "of_which_eV": {"zero-point": -0.13, "spin–orbit": 0.0}, "dissociation_energy_of_Mo(CO)5(PF3)⁻_into_these_in_ωB97M-V_eV": 0.09}, {"ion pair": "e⁻ + Mo(CO)5(PF3) → Mo(CO)4(PF3)⁻ + CO⁺ + e⁻", "eV": {"ωB97M-V": 13.81, "PBE0-D3(BJ)": 13.6, "r²SCAN-D4": 13.35, "B2GP-PLYP-D3(BJ)": 13.67}, "agreement": "They agree on its sign, and span 0.46 eV (3% of ωB97M-V's).", "of_which_eV": {"zero-point": -0.13, "spin–orbit": 0.0}}]}, {"parts": [{"species": "Mo(CO)5", "name": "pentacarbonylmolybdenum", "spins": {"Mo(CO)5": "singlet", "Mo(CO)5⁺": "doublet", "Mo(CO)5⁻": "doublet"}, "in_ωB97M-V_eV": {"adiabatic ionisation energy": 7.85, "adiabatic electron affinity": 1.77}}, {"species": "PF3", "name": "phosphorus trifluoride", "spins": {"PF3": "singlet", "PF3⁺": "doublet", "PF3⁻": "doublet"}, "in_ωB97M-V_eV": {"adiabatic ionisation energy": 11.4, "adiabatic electron affinity": -0.36}}], "thresholds": [{"bond dissociation energy at 0 K": "Mo(CO)5(PF3) → Mo(CO)5 + PF3", "eV": {"ωB97M-V": 1.59, "PBE0-D3(BJ)": 1.65, "r²SCAN-D4": 1.59, "B2GP-PLYP-D3(BJ)": 1.78}, "agreement": "They agree on its sign, and span 0.19 eV (12% of ωB97M-V's).", "of_which_eV": {"zero-point": -0.07, "spin–orbit": 0.0}}, {"dissociative ionisation": "e⁻ + Mo(CO)5(PF3) → Mo(CO)5⁺ + PF3 + 2 e⁻", "eV": {"ωB97M-V": 9.45, "PBE0-D3(BJ)": 9.95, "r²SCAN-D4": 10.08, "B2GP-PLYP-D3(BJ)": 10.19}, "agreement": "They agree on its sign, and span 0.74 eV (8% of ωB97M-V's).", "of_which_eV": {"zero-point": -0.1, "spin–orbit": -0.01}, "dissociation_energy_of_Mo(CO)5(PF3)⁺_into_these_in_ωB97M-V_eV": 1.4}, {"dissociative ionisation": "e⁻ + Mo(CO)5(PF3) → Mo(CO)5 + PF3⁺ + 2 e⁻", "eV": {"ωB97M-V": 12.99, "PBE0-D3(BJ)": 12.83, "r²SCAN-D4": 12.61, "B2GP-PLYP-D3(BJ)": 13.03}, "agreement": "They agree on its sign, and span 0.42 eV (3% of ωB97M-V's).", "of_which_eV": {"zero-point": -0.03, "spin–orbit": 0.0}, "dissociation_energy_of_Mo(CO)5(PF3)⁺_into_these_in_ωB97M-V_eV": 4.95}, {"dissociative attachment": "e⁻ + Mo(CO)5(PF3) → Mo(CO)5⁻ + PF3", "eV": {"ωB97M-V": -0.18, "PBE0-D3(BJ)": -0.35, "r²SCAN-D4": -0.55, "B2GP-PLYP-D3(BJ)": -0.18}, "agreement": "They agree on its sign, and span 0.37 eV (206% of ωB97M-V's).", "of_which_eV": {"zero-point": -0.1, "spin–orbit": 0.0}, "dissociation_energy_of_Mo(CO)5(PF3)⁻_into_these_in_ωB97M-V_eV": 0.32}, {"dissociative attachment": "e⁻ + Mo(CO)5(PF3) → Mo(CO)5 + PF3⁻", "eV": {"ωB97M-V": 1.96, "PBE0-D3(BJ)": 1.86, "r²SCAN-D4": 1.76, "B2GP-PLYP-D3(BJ)": 2.12}, "agreement": "They agree on its sign, and span 0.36 eV (18% of ωB97M-V's).", "of_which_eV": {"zero-point": -0.15, "spin–orbit": 0.0}, "dissociation_energy_of_Mo(CO)5(PF3)⁻_into_these_in_ωB97M-V_eV": 2.45}, {"ion pair": "e⁻ + Mo(CO)5(PF3) → Mo(CO)5⁺ + PF3⁻ + e⁻", "eV": {"ωB97M-V": 9.81, "PBE0-D3(BJ)": 10.16, "r²SCAN-D4": 10.25, "B2GP-PLYP-D3(BJ)": 10.53}, "agreement": "They agree on its sign, and span 0.72 eV (7% of ωB97M-V's).", "of_which_eV": {"zero-point": -0.18, "spin–orbit": -0.01}}]}], "notes": ["In ωB97M-V the lowest dissociative ionisation here is e⁻ + Mo(CO)5(PF3) → Mo(CO)5⁺ + PF3 + 2 e⁻, at 9.45 eV. It's the lowest in the other methods too.", "In ωB97M-V the lowest dissociative attachment here is e⁻ + Mo(CO)5(PF3) → Mo(CO)4(PF3)⁻ + CO, at -0.40 eV. Another is lower in r²SCAN-D4."]}, "structures": [{"species": "Mo(CO)5(PF3)", "spin": "singlet", "in_ωB97X-D3(BJ)": {"parts": [{"part": "Mo", "count": 1, "Hirshfeld_charge_e": 0.13}, {"part": "CO", "count": 5, "distances_Å": {"Mo–C": 2.054}, "Hirshfeld_charge_e": -0.03}, {"part": "PF3", "count": 1, "distances_Å": {"Mo–P": 2.339}, "Hirshfeld_charge_e": 0.0}], "angles_degrees": {"C–Mo–C": [90, 180], "C–Mo–P": [89, 90, 179]}, "zero_point_energy_eV": 1.432, "atoms_Å": "Mo 0.000 0.000 0.000; C 1.521 1.354 0.272; O 2.359 2.112 0.421; C 0.869 -1.272 1.364; O 1.350 -1.979 2.118; C -1.531 -1.347 -0.283; O -2.380 -2.089 -0.446; C 1.062 -0.891 -1.519; O 1.646 -1.380 -2.366; C -1.064 0.905 1.511; O -1.653 1.414 2.343; F -1.497 2.850 -1.079; P -0.966 1.456 -1.555; F -0.105 1.958 -2.762; F -2.229 1.013 -2.367"}}, {"species": "Mo(CO)5(PF3)⁺", "spin": "doublet", "⟨S²⟩_in_ωB97M-V": 0.75, "starts_relaxed": {"by the learned potential": 24, "by DFT": 2}, "in_ωB97X-D3(BJ)": {"parts": [{"part": "Mo", "count": 1, "Hirshfeld_charge_e": 0.27, "Hirshfeld_spin": 0.69}, {"part": "CO", "count": 5, "distances_Å": {"Mo–C": 2.115}, "Hirshfeld_charge_e": 0.11, "Hirshfeld_spin": 0.06}, {"part": "PF3", "count": 1, "distances_Å": {"Mo–P": 2.412}, "Hirshfeld_charge_e": 0.19, "Hirshfeld_spin": 0.04}], "angles_degrees": {"C–Mo–C": [86, 93, 95, 179], "C–Mo–P": [86, 94, 179]}, "zero_point_energy_eV": 1.404, "atoms_Å": "Mo 0.000 0.000 0.000; C 1.637 1.284 0.380; O 2.518 1.958 0.583; C 0.861 -1.281 1.445; O 1.323 -1.950 2.226; C -1.656 -1.259 -0.373; O -2.553 -1.912 -0.572; C 1.154 -0.752 -1.601; O 1.774 -1.129 -2.465; C -1.144 0.782 1.597; O -1.756 1.188 2.453; F -1.026 2.972 -1.240; P -0.980 1.479 -1.634; F -0.319 1.565 -3.027; F -2.450 1.240 -2.043"}}, {"species": "Mo(CO)5(PF3)⁻", "spin": "doublet", "⟨S²⟩_in_ωB97M-V": 0.76, "starts_relaxed": {"by the learned potential": 18, "by DFT": 2}, "in_ωB97X-D3(BJ)": {"parts": [{"part": "Mo", "count": 1, "Hirshfeld_charge_e": 0.13, "Hirshfeld_spin": 0.15}, {"part": "CO", "count": 3, "distances_Å": {"Mo–C": 2.033}, "Hirshfeld_charge_e": -0.17, "Hirshfeld_spin": 0.1}, {"part": "CO", "count": 1, "distances_Å": {"Mo–C": 1.966}, "Hirshfeld_charge_e": -0.21, "Hirshfeld_spin": 0.0}, {"part": "CO", "count": 1, "distances_Å": {"Mo–C": 2.037}, "Hirshfeld_charge_e": -0.18, "Hirshfeld_spin": 0.15}, {"part": "PF3", "count": 1, "distances_Å": {"Mo–P": 2.693}, "Hirshfeld_charge_e": -0.24, "Hirshfeld_spin": 0.42}], "angles_degrees": {"C–Mo–C": [89, 90, 92, 93, 173, 175], "C–Mo–P": [77, 87, 88, 96, 171]}, "zero_point_energy_eV": 1.35, "atoms_Å": "Mo 0.000 0.000 0.000; C 1.318 1.547 0.011; O 2.049 2.440 -0.001; C 1.014 -1.030 1.333; O 1.639 -1.609 2.119; C -1.439 -1.432 -0.172; O -2.239 -2.263 -0.247; C 0.996 -0.856 -1.554; O 1.554 -1.356 -2.431; C -1.114 0.923 1.431; O -1.750 1.433 2.247; F -1.077 3.076 -0.976; P -1.078 1.703 -1.786; F 0.158 1.991 -2.751; F -2.144 2.319 -2.903"}}], "notes_on_the_results": {"doubts": ["ωB97M-V lies 0.55 eV outside the other functionals' range for e⁻ + Mo(CO)5(PF3) → Mo(CO)4(PF3)⁺ + CO + 2 e⁻ (and over 0.3 eV for the vertical ionisation energy, the adiabatic ionisation energy and 2 more thresholds), so the main value is unsure. In smaller compounds of transition metals where it did so, CCSD(T) usually lay towards the others."]}, "run_times": ["ωB97X-D3(BJ) relaxations of a neutral species, with its vibrations, and its single points in four functionals and with spin–orbit coupling, and its ions at that structure, its Hartree–Fock orbitals and its dipole in small fields, in PySCF, 2 runs (13 to 15 atoms): 1,469 to 4,144 s each on 16 vCPUs (AMD EPYC, Intel Xeon).", "search over the ions' shapes, conformers and spins, with the learned potential OrbMol-v2, 4 runs (4 to 15 atoms): 19 to 102 s each on 4 vCPUs (AMD EPYC).", "ωB97X-D3(BJ) relaxations of a cation, with its vibrations, and its single points in four functionals and with spin–orbit coupling, in PySCF, 2 runs (13 to 15 atoms): 2,095 to 2,560 s each on 16 vCPUs (AMD EPYC).", "ωB97X-D3(BJ) relaxations of an anion, with its vibrations, and its single points in four functionals and with spin–orbit coupling, in PySCF, 2 runs (13 to 15 atoms): 2,574 to 6,164 s each on 16 vCPUs (AMD EPYC, Intel Xeon).", "ωB97X-D3(BJ) relaxations of an anion, in PySCF (15 atoms): 2,236 s on 32 vCPUs (AMD EPYC).", "ωB97X-D3(BJ) relaxations of a neutral species, with its vibrations, and its single points in four functionals and with spin–orbit coupling, and its ions at that structure, its Hartree–Fock orbitals and its dipole in small fields, in PySCF, 2 runs (2 to 4 atoms): 21 to 63 s each on 4 vCPUs (AMD EPYC).", "ωB97X-D3(BJ) relaxations of a cation, with its vibrations, and its single points in four functionals and with spin–orbit coupling, in PySCF, 2 runs (2 to 4 atoms): 26 to 135 s each on 4 vCPUs (AMD EPYC).", "ωB97X-D3(BJ) relaxations of an anion, in PySCF (2 atoms): 14 s on 4 vCPUs (AMD EPYC).", "ωB97X-D3(BJ) relaxations of a neutral species, with its vibrations, and its single points in four functionals and with spin–orbit coupling, and its ions at that structure, its Hartree–Fock orbitals and its dipole in small fields, in PySCF (11 atoms): 2,296 s on 8 vCPUs (Intel Xeon).", "ωB97X-D3(BJ) relaxations of a cation, with its vibrations, and its single points in four functionals and with spin–orbit coupling, in PySCF (11 atoms): 4,639 s on 8 vCPUs (AMD EPYC).", "ωB97X-D3(BJ) relaxations of an anion, with its vibrations, and its single points in four functionals and with spin–orbit coupling, in PySCF (11 atoms): 5,118 s on 8 vCPUs (Intel Xeon).", "ωB97X-D3(BJ) relaxations of an anion, with its vibrations, and its single points in four functionals and with spin–orbit coupling, in PySCF (4 atoms): 226 s on 4 vCPUs (AMD EPYC)."]}